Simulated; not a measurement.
{"formula": "Tl2Hg3S4", "space_group": "C2/c", "property": "an insulator's quasiparticle gap, with spin–orbit coupling", "method": {"name": "G₀W₀ with spin–orbit coupling, starting from the crystal as relaxed in r²SCAN+rVV10", "program": "dft", "run_in": "G₀W₀ with spin–orbit coupling", "as_run": ["G₀W₀ from r²SCAN, by the DFT code, on the structure that r²SCAN+rVV10 relaxed in the DFT code, with the screening's full dependence on frequency and without phonons. Each band edge is then moved as spin–orbit coupling moves it in r²SCAN."], "by_quantity": ["band gap, least direct gap: G₀W₀ from r²SCAN, plus r²SCAN's shift by spin–orbit coupling"], "in_general": "One step of many-body perturbation theory corrects the band edges, usually r²SCAN's. With elements beyond Ni, each then moves as spin–orbit coupling moves it in r²SCAN. Excitons and phonons are left out. On 23 heavy-atom crystals it missed measured gaps by 0.2 eV on average and 0.9 at worst, mostly too wide. Beyond those, CsF's was 0.8 too narrow. Copper's filled d levels make gaps about 1 eV too narrow, probably partly because our basis is incomplete. The DFT code calculates the quasiparticle levels, and r²SCAN's with and without the coupling. Our own scripts extrapolate the first in plane waves and k-points, interpolate them onto the crystal's denser bands, and add the coupling's effect.", "caveats": ["No parameter was fitted to measurement, but r²SCAN is G₀W₀'s usual start here because it came nearest to measured gaps in tests, which may have included this crystal."]}, "notes": ["G₀W₀ from r²SCAN, by the DFT code, on the structure that r²SCAN+rVV10 relaxed in the DFT code, with the screening's full dependence on frequency and without phonons. Each band edge is then moved as spin–orbit coupling moves it in r²SCAN."], "caution": "Some of these results are doubtful; see the notes after them.", "structure": {"cell": {"a": 11.538, "b": 6.734, "c": 12.999, "beta": 114.91}, "sites": [["Tl", "8f", 0.1744, 0.0786, 0.0499], ["Hg", "4e", 0, 0.125, 0.25], ["Hg", "8f", 0.059, 0.3869, 0.6527], ["S", "8f", 0.0888, 0.3516, 0.4265], ["S", "8f", 0.1804, 0.1117, 0.7556]], "relaxed_in": "r²SCAN+rVV10", "starting_structure": "a measured one from the Crystallography Open Database"}, "values": {"band_gap_by_G₀W₀_plus_r²SCAN's_shift_by_spin–orbit_coupling_in_eV": 2.46, "least_direct_gap_by_G₀W₀_plus_r²SCAN's_shift_by_spin–orbit_coupling_in_eV": 2.5, "excess_of_the_least_direct_gap_over_the_band_gap_by_G₀W₀_plus_r²SCAN's_shift_by_spin–orbit_coupling_in_eV": 0.03}, "notes_on_the_results": {"notes": ["Band gap in G₀W₀, with spin–orbit coupling: 2.46 eV, indirect, from the zone-boundary point k = (0.5, 0.5, 0) to Γ. The least direct gap is 2.50 eV, at the zone-boundary point k = (0.5, 0.5, 0). Other k-points, in another valley or along a flat band, lie so near an edge in energy that whether the gap is direct is too close to tell. Taken at face value, the conduction band is 0.03 eV higher at the zone-boundary point k = (0.5, 0.5, 0) than at Γ. Here k is in the reciprocal axes of the conventional cell. Without the coupling the band gap is 2.48 eV. The steps and the error that follow are of that gap.", "In r²SCAN without rVV10, G₀W₀'s two edge states lie 1.81 eV apart. The quasiparticles' weights Z are 0.76 at the top and 0.79 at the bottom.", "Convergence: 15 k-points, with the screening and the empty bands cut off at 100 eV, give an unconverged 2.45 eV. Extrapolating the mesh, from 4 and 15 points, changes that by +0.01 eV. Extrapolating the basis, by runs with harder PAW files and cutoffs of up to 260 eV on a coarser mesh, and by a remainder that is fitted to higher cutoffs in small cells, changes it by +0.02 eV. An edge lies between the mesh's points, where the correction is interpolated. The numerical error is about ±0.06 eV, mostly from the basis."], "on_the_method": {"caveats": ["An edge lies between the mesh's points, where the correction is interpolated. The numerical error is about ±0.06 eV, mostly from the basis."], "uncertainty_of_the_calculation": {"band gap": "0.06 eV"}}}, "run_times": {"this_calculation": ["G₀W₀@r²SCAN quasiparticle energies with their ground state (18 atoms, 4 k-points, 1,150 bands, 100 eV screening cutoff): 43 s on 4 vCPUs (Intel Xeon).", "G₀W₀@r²SCAN quasiparticle energies with their ground state, 3 runs (18 atoms): from 19 s (4 k-points, 1,245 bands, 105 eV screening cutoff) to 65 s (4 k-points, 2,330 bands, 165 eV screening cutoff) on 16 vCPUs, summing to 1.9 min.", "G₀W₀@r²SCAN quasiparticle energies with their ground state (18 atoms, 4 k-points, 4,486 bands, 260 eV screening cutoff): 1.9 min on 60 vCPUs (AMD EPYC).", "r²SCAN+rVV10 single point with band energies, 2 runs (18 atoms, 24 k-points): 12 s (bands at 3 k-points) and 24 s (bands at 2 k-points) on 4 vCPUs (Intel Xeon).", "r²SCAN single point, 2 runs (18 atoms): 11 s (24 k-points) and 25 s (96 k-points) on 4 vCPUs (Intel Xeon 6975P-C).", "r²SCAN single point with band energies, 5 runs (18 atoms, 24 k-points): from 7 s (bands at 2 k-points) to 27 s (bands at 17 k-points) on 4 vCPUs, summing to 96 s.", "r²SCAN+SOC single point with band energies (18 atoms, 24 k-points, with a search for the band edges over many further k-points): 4 s on one H100 GPU.", "Together these used 2.7 vCPU-hours and 4 s of an H100."]}}